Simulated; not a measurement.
{"fragment": "IrO(Me-amd)", "formula": "IrC4H9N2O", "abbreviations": {"Me-amd": "N,N'-dimethylacetamidinate, C4H9N2"}, "face": "Ir(111)", "about": "Part of a network of reactions for the thermal atomic layer deposition of Ir on itself. The slab was cut from the crystal at rev-vdW-DF2's lattice (a = 3.859 Å), and is 11.1 Å thick, with its lowest 67% of atoms held. In rev-vdW-DF2's tests of this slab with Cl, CO and an adatom, a finer k-mesh than the energies' moved an energy of adsorption by up to 0.02 eV (1.0%), a wider cell (where the site was the same) by 0.05 eV (2.3%), and more held layers by 0.06 eV (2.9%), where the percentages are of those energies' mean size.", "method": "Plane-wave PAW DFT. rev-vdW-DF2 made the structures and vibrations, from starts that learned potentials proposed, and r²SCAN+rVV10, optB88-vdW and RPBE are single points on those structures. optB88-vdW is close kin to rev-vdW-DF2, so their agreement shows little, and RPBE has no dispersion, so it binds large fragments too weakly. A star marks what is adsorbed. Each fragment is alone in its cell on a clean face, where a film that grows is crowded and rough. Energies are electronic, with no zero-point energy unless they say so. The slab is Ir96, with its lowest 64 atoms held, in a cell of 1.03 nm² by 30 Å, with a dipole correction. Its k-mesh is 2×2 shifted for structures and 3×3 shifted for energies, which are extrapolated from a Gaussian smearing of 0.2 eV. Each energy had a search for lower electronic states. rev-vdW-DF2's also tested for a magnet, and the other methods have spin only where it found one. Free molecules and solids were relaxed in rev-vdW-DF2 too, in cells and meshes of their own, and each method has one cutoff for them and the slab. Atoms count as bonded within 1.22 times the sum of their covalent radii plus 0.1 Å, and hollows of different stacking aren't told apart. Wavenumbers are with the slab held still, so by the reduced mass the stretch of a bond to one of its atoms is too low, by up to about half where that atom is much the lighter.", "search": "The learned potential PET-MAD relaxed 112 starts, which were made by docking it at random sites. It then tried 96 changes to the lowest. Another learned potential relaxed 144 more starts. DFT relaxed 5 of the proposed structures.", "known_errors": ["Against 9 binding energies of H, O and small molecules on Ru, Rh and Ir, derived from measurements, the mean absolute error was 0.33 eV (29% of the mean size) in rev-vdW-DF2, 0.49 (43%) in r²SCAN+rVV10, 0.33 (29%) in optB88-vdW and 0.29 (25%) in RPBE. In rev-vdW-DF2, all of them were too strong. RPBE's error is mostly that of NH₃ and two alkanes, which it binds too weakly or not at all. In rev-vdW-DF2, 7 differences between them of over 0.2 eV (0.61 on average) were 25% off, and 100% had the right sign. So rev-vdW-DF2 missed our pass mark (0.2 eV and 25%, with differences under 50% off and 85% right in sign). Trends between faces are barely tested. No measured case had a halogen, a precursor or a large ligand, or was on Mo or a compound.", "In all 26 whole reactions that were checked against tabulated enthalpies (of metal halides, carbonyls and RuO₄), all four methods put the way from the gaseous precursor to the film too far uphill, by a mean 1.6 to 1.9 eV a molecule (47% to 57% of the mean size). Their spread doesn't show this error, and how it's shared among the steps is unknown.", "A random 75 early fragments were searched again, about three times as hard and from another seed. In rev-vdW-DF2 that found a state over 0.1 eV lower (3% of a mean formation energy) in 6 of them, by at most 0.8 eV. The larger ones among them had had about 50 to 65 starts on PET-MAD, where later ones have 112."], "first_starts_that_became_something_else_on_PET-MAD": {"Ir(Me-amd)* + O*": 3, "IrO* + Me-amd*": 1}, "formation_energy_eV": {"reaction": "Ir(solid) + 4 CH4(g) + 2 NH3(g) + H2O(g) → IrO(Me-amd)* + 7.5 H2(g)", "rev-vdW-DF2": 4.38, "r²SCAN+rVV10": 4.76, "optB88-vdW": 4.18, "RPBE": 6.82, "range": "2.64 eV, 52% of their mean size (0.58 eV without RPBE)", "signs": "agree"}, "in_rev-vdW-DF2": {"bonded": "Ir to 3 Ir; N to 1 Ir (×2)", "bonds_to_the_slab_Å": {"Ir1–Ir(s)": [2.48, 2.5, 3.0], "N6–Ir(s)": [2.15], "N12–Ir(s)": [2.07]}, "own_bonds_Å": {"Ir1–N6": 2.06, "C2–N6": 1.49, "N6–C7": 1.43, "C7–C8": 1.51, "C7–N12": 1.3, "N12–C13": 1.47, "Ir1–O17": 1.73}, "bader_charge_e": -0.1, "bader_charges_e": {"Ir1": 0.72, "C2": 0.28, "N6": -0.94, "C7": 0.92, "C8": 0.02, "N12": -1.06, "C13": 0.3, "O17": -0.69}, "work_function_eV": {"clean": 5.75, "with_it": 4.29}, "d_band_centre_of_the_bonded_atoms_when_clean_eV": -2.13, "largest_move_of_a_slab_atom_Å": 0.13, "wavenumbers_cm-1": "39 67 84 104 122 132 145 171 179 187 191 229 258 286 306 384 433 463 521 558 622 788 876 939 989 1004 1066 1072 1089 1097 1123 1223 1356 1373 1384 1399 1408 1414 1425 1437 1464 1538 2921 2925 2949 2983 2999 3014 3020 3034 3063", "poses_and_their_eV_above_it_on_the_structures_mesh": [["Ir to 3 Ir; N to 1 Ir (×2)", 0.0], ["Ir to 3 Ir; N to 1 Ir (×2)", 0.23], ["Ir to 3 Ir; N to 1 Ir (×2); O to 1 Ir", 0.31], ["Ir to 3 Ir; C to 1 Ir; N to 2 Ir; O to 1 Ir", 0.42], ["Ir to 3 Ir; N to 1 Ir; O to 1 Ir", 0.76]], "structure_Å": "Ir1 0.00 0.00 2.03; C2 -2.78 -0.58 3.00; H3 -3.64 -1.27 2.98; H4 -2.50 -0.34 4.03; H5 -3.06 0.35 2.48; N6 -1.66 -1.20 2.24; C7 -1.12 -2.36 2.88; C8 -0.98 -2.31 4.38; H9 -1.83 -2.79 4.88; H10 -0.91 -1.27 4.72; H11 -0.06 -2.82 4.69; N12 -0.74 -3.40 2.19; C13 -0.20 -4.54 2.95; H14 0.86 -4.36 3.20; H15 -0.25 -5.44 2.32; H16 -0.78 -4.73 3.86; O17 0.92 0.60 3.37; Ir(s) -1.98 -1.16 0.11; Ir(s) 0.86 -1.21 0.02; Ir(s) -0.64 1.32 0.03; Ir(s) -0.63 -3.53 0.13"}, "run_times": ["a search for a fragment's poses with the learned potential PET-MAD (113 atoms): 909 s on 16 vCPUs (AMD EPYC).", "relaxations with a learned potential, and not DFT (113 atoms): 24 s on one shared H100.", "rev-vdW-DF2 relaxation of a slab, 6 runs (96 to 113 atoms): 58 to 1,315 s each on 16 vCPUs (AMD EPYC, Intel Xeon).", "rev-vdW-DF2 single point on a slab, with a search for lower electronic states, 3 runs (96 to 113 atoms): 37 to 1,324 s each on 16 vCPUs (AMD EPYC, Intel Xeon).", "r²SCAN+rVV10 single point on a slab, with a search for lower electronic states, 2 runs (96 to 113 atoms): 276 to 329 s each on 16 vCPUs (AMD EPYC).", "optB88-vdW single point on a slab, with a search for lower electronic states, 2 runs (96 to 113 atoms): 70 to 195 s each on 16 vCPUs (AMD EPYC).", "RPBE single point on a slab, with a search for lower electronic states, 2 runs (96 to 113 atoms): 52 to 78 s each on 16 vCPUs (AMD EPYC, Intel Xeon).", "rev-vdW-DF2 force constants of an adsorbate by finite differences in the DFT code, 3 runs (113 atoms): 1,204 to 1,515 s each on 16 vCPUs (AMD EPYC, Intel Xeon)."]}